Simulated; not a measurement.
{"formula": "KFe(SO4)2", "space_group": "C2/m", "property": "band gap", "method": {"name": "HSE06, without phonons or spin–orbit coupling", "program": "dft", "known_error": "In our tests on 44 magnetic insulators of 3d metals, HSE06 missed the measured gap, mostly an edge of absorption, by 0.7 eV on average, and was usually too wide."}, "notes": ["Whether the gap is direct is judged in the zone of the magnetic cell, which is twice as large as the crystal's primitive cell and folds its bands.", "Excitations within a partly filled d shell can absorb light far below this gap.", "The remaining notes are on the crystal's structure and ground state.", "r²SCAN+U can choose the wrong magnetic order, or give one to a crystal that really has none."], "values": {"band_gap_eV": 3.67, "gap_type": "direct", "least_direct_gap_eV": 3.67, "sizes_of_the_largest_moments_within_atomic_spheres_μB": {"Fe": 4.09}}, "structure": {"cell": {"a": 8.153, "b": 5.19, "c": 7.867, "beta": 95.31}, "sites": [["K", "2a", 0, 0, 0], ["Fe", "2c", 0, 0, 0.5], ["S", "4i", 0.372, 0, 0.7025], ["O", "4i", 0.2398, 0, 0.5605], ["O", "4i", 0.3128, 0, 0.8702], ["O", "8j", 0.0232, 0.2676, 0.317]], "relaxed_in": "r²SCAN+U (U = 2.5 eV on Fe)", "starting_structure": "a measured one from the Crystallography Open Database"}, "ground_state": {"method": "r²SCAN+U", "program": "dft", "energy_above_hull_meV_per_atom": 0, "band_gap_eV": 2.55, "magnetic_order": "antiferromagnetic"}, "run_times": {"this_property": ["HSE06 single point with band energies (24 atoms, 30 k-points, bands at 6 k-points, spin-polarised): 75 s on 16 vCPUs (AMD EPYC)."]}}